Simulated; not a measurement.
{"formula": "RbTh2Se6", "space_group": "Immm", "property": "plasma frequency and Fermi velocity", "method": {"name": "r²SCAN+rVV10", "program": "The DFT code and BoltzTraP2 26.3.1", "known_error": "In our tests on 28 metals, its plasma frequencies missed the measured ones by 13% in the median and were mostly too high, most of all in the magnets Fe and FeSn, at 1.7 and 2.6 times the measured."}, "notes": ["BoltzTraP2 interpolated the bands from 1104 irreducible k-points. The sums over the Fermi surface are at 300 K, without spin–orbit coupling. The plasma frequency is Drude's, unscreened. All electrons are taken to have one mean free path λ, which isn't calculated. Correlations that make electrons heavier are left out."], "caution": "Some of these results are doubtful; see the notes after them.", "values": {"plasma_frequency_eV": 3.95, "rms_fermi_velocity_1e5_m_per_s": 14.6, "resistivity_times_mean_free_path_1e-16_ohm_m2": 46.0, "lowest_plasma_frequency_eV": 0.12, "highest_plasma_frequency_eV": 6.83, "resistivity_times_mean_free_path_along_best_axis_1e-16_ohm_m2": 15.4, "resistivity_times_mean_free_path_along_worst_axis_1e-16_ohm_m2": null}, "structure": {"cell": {"a": 4.229, "b": 5.564, "c": 22.504}, "sites": [["Rb", "2a", 0, 0, 0], ["Th", "4j", 0.5, 0, 0.3213], ["Se", "4i", 0, 0, 0.2284], ["Se", "8l", 0, 0.2455, 0.3941]], "relaxed_in": "r²SCAN+rVV10", "starting_structure": "a calculated one from the Materials Project"}, "ground_state": {"method": "r²SCAN+rVV10", "program": "dft", "energy_above_hull_meV_per_atom": 0, "magnetic_order": "none"}, "notes_on_the_results": {"notes": ["The plasma frequency is 6.83 eV along b, 0.17 along a and 0.12 along c, with a root mean square of 3.95. On their own k-mesh, these sums have 0.082 states per eV and atom at the Fermi level.", "The resistivity times λ is 15.4 × 10⁻¹⁶ Ω m² along b, 25000 along a and 54000 along c, with a harmonic mean of 46.0. A product of over 999 isn't given as a value, since it is only rough, and the k-mesh's noise can make it far too low.", "A plasma frequency under 0.2 eV may be mostly the k-mesh's noise.", "Its free electrons move almost only along one direction. Such a metal often opens a gap by a Peierls distortion, which needs a larger cell or less symmetry than the relaxation allows."]}, "run_times": {"this_property": ["r²SCAN+rVV10 single point with band energies, 7 runs (9 atoms, 160 k-points): from 11 s (bands at 65 k-points) to 49 s (bands at 1,104 k-points) on 16 vCPUs (AMD EPYC), summing to 2.5 min.", "BoltzTraP2, band interpolation and Boltzmann transport, 4 runs (9 atoms, 2 bands): from 2 s (65 irreducible k-points) to 5 s (1,104 irreducible k-points) on 4 vCPUs (AMD EPYC), summing to 12 s.", "Together these used 42 vCPU-minutes."]}}